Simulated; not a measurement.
{"formula": "Y2CrN3", "space_group": "Immm", "property": "electric field gradients and quadrupole couplings", "method": {"name": "r²SCAN", "program": "dft", "known_error": "In our tests on 74 crystals, none a known magnet or with a U, 83 quadrupole couplings lay typically 10% from the measured ones, but small ones can be far off, and in four salts with nearly degenerate d orbitals Fe's Mössbauer splittings were mostly 1.6 to 3 times too large."}, "notes": ["The gradients are for atoms at rest. Vzz is the tensor's principal value of largest size. A coupling is the size of eQVzz/h, for the isotope's tabulated quadrupole moment Q (Stone, IAEA, INDC(NDS)-0833, 2021). A site's number counts its element's sites in the structure's order.", "The gradients are those of the magnetic state, whose order, uneven filling of the orbitals or slight distortion can give a site a gradient or an asymmetry that the structure's symmetry forbids. Where it makes a site's atoms differ, the largest is given. An NQR line leaves out the hyperfine field of that order, which would split it.", "The remaining notes are on the crystal's structure and ground state.", "r²SCAN can give a metal moments that are too large, or that the real one lacks, and can choose the wrong order."], "caution": "Some of these results are doubtful; see the notes after them.", "structure": {"cell": {"a": 3.348, "b": 3.665, "c": 12.665}, "sites": [["Y", "4i", 0, 0, 0.3461], ["Cr", "2a", 0, 0, 0], ["N", "2d", 0.5, 0, 0.5], ["N", "4i", 0, 0, 0.1636]], "relaxed_in": "r²SCAN", "starting_structure": "a calculated one from the Materials Project"}, "values": {"sites": {"Y": {"Vzz_1e21_V_per_m2": -1.68, "asymmetry": 0.16}, "Cr": {"Vzz_1e21_V_per_m2": 11.4, "asymmetry": 0.85, "isotope": "53Cr", "quadrupole_coupling_size_MHz": 41.5, "highest_NQR_line_MHz": 23.1}, "N1": {"Vzz_1e21_V_per_m2": -4.17, "asymmetry": 0.65, "Vzz_axis": "along b (towards a neighbouring Cr)", "isotope": "14N", "quadrupole_coupling_size_MHz": 2.06, "highest_NQR_line_MHz": 1.88}, "N2": {"Vzz_1e21_V_per_m2": 0.89, "asymmetry": 0.93, "Vzz_axis": "along c (along its bonds to Cr and Y)", "isotope": "14N", "quadrupole_coupling_size_MHz": 0.438, "highest_NQR_line_MHz": 0.431}}}, "ground_state": {"method": "r²SCAN", "program": "dft", "energy_above_hull_meV_per_atom": 136, "magnetic_order": "antiferromagnetic"}, "notes_on_the_results": {"notes": ["By Löwdin's projections, N1's p orbital along the axis of Vzz holds 1.48 electrons, and the two across it 1.34 each on average; N2's p orbital along the axis of Vzz holds 1.39 electrons, and the two across it 1.44 each on average. These counts move charge from anions to cations, so they compare only between sites with like neighbours, and to about 0.03 electron. In our tests an imbalance of under 0.2 electron followed the gradient poorly.", "At Y and Cr, a coarser mesh of k-points may change the gradient by up to a quarter, or by 0.04 × 10²¹ V/m² where it is small.", "Where the asymmetry is near 1, Vzz's sign and axis say little."]}, "run_times": {"this_property": ["r²SCAN single point with electric field gradients, 2 runs (12 atoms, spin-polarised): 30 s (600 k-points) and 55 s (1,280 k-points) on 16 vCPUs (Intel Xeon).", "r²SCAN single point (12 atoms, 600 k-points, spin-polarised): 44 s on 16 vCPUs (Intel Xeon).", "Together these used 34 vCPU-minutes."]}}